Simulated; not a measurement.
{"formula": "Sr6MgIn", "space_group": "I4/mmm", "property": "electric field gradients and quadrupole couplings", "method": {"name": "r²SCAN", "program": "dft", "known_error": "In our tests on 74 crystals, 83 quadrupole couplings of various elements lay typically 10% from the measured ones, and within 25% four times in five, though small ones can be far off."}, "notes": ["The gradients are for atoms at rest. Vzz is the tensor's principal value of largest size. A coupling is the size of eQVzz/h, for the isotope's tabulated quadrupole moment Q (Stone, IAEA, INDC(NDS)-0833, 2021). A site's number counts its element's sites in the structure's order.", "Spin–orbit coupling is left out, which can move the gradients at and beside In. In our tests it moved some heavy elements' by next to nothing, and Bi's in Bi₂Se₃ by over half."], "caution": "Some of these results are doubtful; see the notes after them.", "structure": {"cell": {"a": 5.888, "c": 20.966}, "sites": [["Sr", "4e", 0, 0, 0.2494], ["Sr", "8g", 0, 0.5, 0.0951], ["Mg", "2a", 0, 0, 0], ["In", "2b", 0, 0, 0.5]], "relaxed_in": "r²SCAN", "starting_structure": "a calculated one from the Alexandria database"}, "values": {"sites": {"Sr1": {"Vzz_1e21_V_per_m2": -0.64, "asymmetry": 0.0, "isotope": "87Sr", "quadrupole_coupling_size_MHz": 4.72, "highest_NQR_line_MHz": 0.787}, "Sr2": {"Vzz_1e21_V_per_m2": -1.14, "asymmetry": 0.67, "isotope": "87Sr", "quadrupole_coupling_size_MHz": 8.42, "highest_NQR_line_MHz": 1.35}, "Mg": {"Vzz_1e21_V_per_m2": -0.44, "asymmetry": 0.0, "isotope": "25Mg", "quadrupole_coupling_size_MHz": 2.11, "highest_NQR_line_MHz": 0.633}, "In": {"Vzz_1e21_V_per_m2": 2.27, "asymmetry": 0.0, "Vzz_axis": "along c", "isotope": "115In", "quadrupole_coupling_size_MHz": 42.4, "highest_NQR_line_MHz": 7.07}}}, "ground_state": {"method": "r²SCAN", "program": "dft", "energy_above_hull_meV_per_atom": 38, "magnetic_order": "none"}, "notes_on_the_results": {"notes": ["By Löwdin's projections, In's p orbital along the axis of Vzz holds 0.88 electrons, and the two across it 0.89 each on average. These counts move charge from anions to cations, so they compare only between sites with like neighbours, and to about 0.03 electron. In our tests an imbalance of under 0.2 electron followed the gradient poorly.", "At Sr1, Sr2 and Mg, a coarser mesh of k-points may change the gradient by up to a quarter, or by 0.04 × 10²¹ V/m² where it is small."]}, "run_times": {"this_property": ["r²SCAN single point with electric field gradients (8 atoms, 1,125 k-points): 12 s on 16 vCPUs (AMD EPYC).", "r²SCAN single point with electric field gradients (8 atoms, 512 k-points): 21 s on 4 vCPUs (AMD EPYC).", "r²SCAN single point (8 atoms, 243 k-points): 18 s on 4 vCPUs (AMD EPYC).", "Together these used 5.8 vCPU-minutes."]}}